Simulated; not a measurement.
{"formula": "Na2CaNiF6", "space_group": "P2_1/c", "property": "band gap", "method": {"name": "HSE06, without phonons or spin–orbit coupling", "program": "dft", "known_error": "In our tests on 44 magnetic insulators of 3d metals, HSE06 missed the measured gap, mostly an edge of absorption, by 0.7 eV on average, and was usually too wide."}, "notes": ["Excitations within a partly filled d shell can absorb light far below this gap.", "Coordinates of k are in the reciprocal axes of the conventional cell.", "The remaining notes are on the crystal's structure and ground state.", "r²SCAN+U can choose the wrong magnetic order, or give one to a crystal that really has none."], "caution": "The crystal's structure or ground state is in some doubt; see the notes after the results.", "values": {"band_gap_eV": 6.59, "gap_type": "direct", "valence_top_at": "Γ", "conduction_bottom_at": "Γ", "least_direct_gap_eV": 6.59, "sizes_of_the_largest_moments_within_atomic_spheres_μB": {"Ni": 1.76}}, "structure": {"cell": {"a": 5.512, "b": 5.77, "c": 9.649, "beta": 124.21}, "sites": [["Na", "4e", 0.2673, 0.061, 0.7482], ["Ca", "2a", 0, 0, 0], ["Ni", "2d", 0.5, 0, 0.5], ["F", "4e", 0.1401, 0.0592, 0.2656], ["F", "4e", 0.2664, 0.6819, 0.0618], ["F", "4e", 0.3963, 0.2082, 0.0713]], "relaxed_in": "r²SCAN+U (U = 2.4 eV on Ni)", "starting_structure": "a calculated one from the Alexandria database"}, "ground_state": {"method": "r²SCAN+U", "program": "dft", "energy_above_hull_meV_per_atom": 42, "band_gap_eV": 5.49, "magnetic_order": "ferromagnetic", "kind_of_order_is_decided_in_this_method": false}, "notes_on_the_results": {"notes": ["Both edges belong to the minority spin.", "The valence bands are as high at the zone-boundary point k = (0.5, 0.5, −0.5), to within 0.01 eV.", "The remaining notes are on the crystal's structure and ground state.", "The magnetic order is undecided, since the lowest states are too close to rank with confidence."]}, "run_times": {"this_property": ["HSE06 single point with band energies (20 atoms, 24 k-points, bands at 6 k-points, spin-polarised): 1.7 min on 16 vCPUs (Intel Xeon)."]}}